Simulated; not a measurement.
{"material": "amorphous Ta₅₁Si₁₉Al₁₅Ti₁₅ oxide", "family": "optical oxide films and glasses", "design": {"base": "Ta", "second": "Al", "second_percent": 15, "third": "Ti", "third_percent": 15, "fourth": "Si", "fourth_percent": 19}, "nominal_atomic_percent": {"Al": 4.72, "O": 68.55, "Si": 5.97, "Ta": 16.04, "Ti": 4.72}, "method": "One cell of this glass, which learned potentials quenched from the melt and DFT then relaxed. One cell's values scatter about the glass's. Springs kept the hot anions from pairing. So fast a quench leaves more disorder than a real glass has, and the composition may really crystallise or unmix. VASP then calculated the cells in r²SCAN+rVV10 at one k-point, without spin. A learned potential proposes how the ions follow a strain or a field, and directions in which it slides are pinned. That can leave one cell's modulus a fifth too high. The moduli are Voigt's averages, an upper bound. Neighbours are counted within 1.32 times the cation's usual distance to its three nearest anions, and their means are over the cations. The mean bond length averages each kind of bond's median. The formation energy is from the elements' crystals and molecules, with no correction. The electrons' responses are plain r²SCAN's. The spectrum is of independent electrons on a finer mesh, with the empty bands raised by HSE06's shift. Tauc's line is fitted where α is 30,000 to 200,000 per cm, and no gap is given where it ends well below the cells' lowest transitions. The index is at 633 nm, from ε∞ in a finite field, with that spectrum's dispersion.", "check_against_measurements": {"summary": "Against measurements on dense films and bulk glasses of oxides and oxynitrides, this method's mean error, and its root-mean-square error in a change, were: density 1% low and 5% (45 cases); Young's modulus 18% low and 21% (29 cases); index 1% high and 3% (34 cases); dielectric constant κ 3% low and 37% (76 cases); Tauc gap 13% low and 23% (31 cases, and 1 with no value). Over amorphous materials of all sorts, they were 1% high and 2% for 50 bond lengths, and 1% high and 13% for 53 coordination numbers. No formation energy or thermal conductivity was compared.", "properties": {"density": {"bar": "met", "least_change_taken_as_resolved": "12%"}, "Young's modulus": {"bar": "missed, with an error in a change of 21% (23% among films), against a bar of 11% and 64% for predicting no change", "least_change_taken_as_resolved": "26%"}, "refractive index": {"bar": "missed, with an error in a change of 4.1% among films, against a bar of 3.5% and 19% for predicting no change", "least_change_taken_as_resolved": "7%"}, "dielectric constant κ": {"bar": "missed, with an error in a change of 37% (45% among films), against a bar of 15% and 90% for predicting no change", "least_change_taken_as_resolved": "57%"}, "Tauc gap": {"bar": "missed, with an error in a change of 23%, against a bar of 9% and 39% for predicting no change", "least_change_taken_as_resolved": "26%"}, "mean bond length": {"bar": "missed, with an error in a change of 2.7% among films, against a bar of 2% and 22% for predicting no change", "least_change_taken_as_resolved": "4%"}, "mean coordination number": {"bar": "missed, with an error in a change of 13% (15% among films), against a bar of 10% and 69% for predicting no change", "least_change_taken_as_resolved": "17%"}}}, "atoms_in_the_cell": {"Al": 4, "O": 68, "Si": 6, "Ta": 16, "Ti": 5}, "density_g_per_cm3": 5.719, "youngs_modulus_gpa": 102.918, "mean_coordination": 5.097, "mean_bond_length_angstrom": 1.881, "formation_energy_ev_per_atom": -3.054, "static_dielectric_constant": 14.552, "refractive_index": 1.987, "tauc_gap_ev": 4.287, "bulk_modulus_gpa": 73.117, "shear_modulus_gpa": 40.666, "electronic_dielectric_constant": 3.803, "hse06_gap_between_levels_at_gamma_ev": 4.576, "failures": [], "structure_from_the_learned_potential": {"cubic_cell_side_angstrom": 10.932, "positions_angstrom": {"Al": [[8.256, 9.487, 5.508], [6.312, 0.773, 5.885], [5.501, 2.241, 9.967], [5.764, 3.003, 1.889]], "O": [[0.441, 0.605, 0.518], [9.566, 3.648, 2.215], [8.279, 9.369, 0.767], [4.596, 1.382, 8.833], [2.591, 4.024, 8.362], [9.265, 1.189, 8.784], [0.932, 7.884, 10.019], [5.198, 9.814, 8.386], [4.129, 3.21, 2.477], [10.092, 0.807, 3.291], [10.891, 10.296, 9.474], [3.669, 8.171, 7.48], [5.657, 7.94, 2.293], [10.594, 2.768, 10.712], [6.174, 6.409, 9.969], [5.978, 7.341, 7.242], [1.291, 2.682, 2.294], [5.462, 10.11, 0.74], [6.896, 0.139, 2.746], [9.09, 2.844, 4.616], [7.2, 0.057, 9.826], [7.08, 2.826, 3.07], [1.928, 1.255, 9.065], [10.732, 9.032, 1.521], [0.773, 8.915, 7.145], [7.301, 5.656, 2.729], [2.834, 0.127, 6.627], [6.394, 4.228, 0.793], [7.28, 4.876, 5.125], [9.617, 6.917, 0.78], [3.201, 8.702, 5.09], [0.16, 2.801, 7.943], [7.501, 5.343, 7.974], [4.977, 4.538, 7.128], [6.966, 8.503, 9.242], [9.345, 7.081, 9.088], [0.208, 5.315, 9.86], [2.546, 9.625, 9.318], [6.936, 0.697, 7.58], [7.797, 0.278, 5.066], [9.729, 5.579, 4.187], [2.507, 9.814, 0.972], [8.721, 4.922, 10.442], [3.844, 6.199, 8.921], [3.268, 1.67, 4.467], [10.524, 4.789, 6.626], [8.364, 2.902, 7.04], [1.072, 7.022, 4.738], [2.809, 5.028, 3.987], [7.832, 9.378, 7.27], [5.856, 1.716, 0.653], [9.015, 7.305, 6.314], [6.834, 8.47, 4.979], [7.087, 2.774, 9.27], [1.019, 3.167, 4.971], [4.79, 6.898, 4.741], [9.854, 9.536, 4.839], [4.205, 8.106, 10.738], [4.904, 3.913, 9.674], [10.634, 0.909, 5.885], [5.109, 10.395, 5.629], [5.984, 2.446, 5.753], [8.498, 8.032, 2.91], [1.335, 6.285, 7.492], [8.644, 1.27, 1.352], [2.975, 7.554, 2.447], [4.012, 10.239, 3.093], [1.328, 10.564, 4.203]], "Si": [[9.787, 6.132, 10.329], [10.704, 10.853, 4.565], [9.265, 8.321, 1.525], [7.964, 1.868, 8.202], [6.869, 10.067, 8.506], [4.097, 4.671, 8.455]], "Ta": [[0.902, 9.547, 0.064], [2.854, 6.922, 4.129], [1.781, 8.037, 8.231], [3.3, 0.148, 8.39], [5.002, 7.782, 9.133], [3.135, 10.725, 4.686], [7.917, 7.21, 7.852], [0.819, 4.616, 8.238], [6.908, 4.739, 10.056], [10.406, 2.791, 5.929], [0.082, 1.261, 9.543], [4.177, 9.046, 1.562], [7.189, 10.922, 0.822], [2.584, 3.177, 3.548], [5.02, 8.387, 5.917], [10.473, 2.167, 1.564]], "Ti": [[8.109, 1.29, 3.391], [8.342, 4.422, 3.53], [6.667, 3.967, 6.463], [10.468, 6.368, 5.531], [6.867, 7.301, 3.376]]}}, "structure_relaxed_by_dft": {"cubic_cell_side_angstrom": 10.932, "positions_angstrom": {"Al": [[8.262, 9.451, 5.506], [6.319, 0.762, 5.879], [5.484, 2.264, 9.987], [5.777, 3.013, 1.893]], "O": [[0.426, 0.596, 0.518], [9.566, 3.635, 2.232], [8.284, 9.369, 0.771], [4.602, 1.382, 8.854], [2.585, 4.026, 8.332], [9.25, 1.208, 8.819], [0.919, 7.891, 10.005], [5.187, 9.819, 8.423], [4.145, 3.221, 2.48], [10.086, 0.805, 3.302], [10.909, 10.309, 9.454], [3.669, 8.195, 7.473], [5.664, 7.93, 2.3], [10.62, 2.783, 10.718], [6.177, 6.415, 9.935], [5.967, 7.345, 7.251], [1.302, 2.664, 2.292], [5.473, 10.104, 0.734], [6.901, 0.139, 2.749], [9.074, 2.836, 4.62], [7.21, 0.066, 9.824], [7.085, 2.83, 3.074], [1.944, 1.26, 9.066], [10.751, 9.028, 1.518], [0.762, 8.937, 7.141], [7.315, 5.652, 2.723], [2.844, 0.127, 6.625], [6.396, 4.224, 0.776], [7.265, 4.878, 5.119], [9.616, 6.916, 0.778], [3.198, 8.705, 5.088], [0.152, 2.795, 7.941], [7.505, 5.334, 7.967], [4.982, 4.541, 7.131], [6.971, 8.507, 9.243], [9.338, 7.069, 9.087], [0.228, 5.319, 9.869], [2.545, 9.628, 9.327], [6.935, 0.692, 7.578], [7.801, 0.252, 5.068], [9.719, 5.58, 4.204], [2.531, 9.84, 0.966], [8.731, 4.913, 10.429], [3.825, 6.216, 8.891], [3.289, 1.683, 4.484], [10.518, 4.778, 6.627], [8.352, 2.902, 7.042], [1.049, 7.041, 4.747], [2.786, 5.026, 4.006], [7.815, 9.374, 7.264], [5.862, 1.718, 0.664], [8.994, 7.318, 6.307], [6.832, 8.444, 4.972], [7.063, 2.779, 9.262], [1.009, 3.147, 4.964], [4.76, 6.869, 4.75], [9.861, 9.52, 4.842], [4.195, 8.082, 10.756], [4.887, 3.928, 9.674], [10.619, 0.901, 5.904], [5.12, 10.378, 5.634], [5.995, 2.436, 5.743], [8.524, 8.031, 2.919], [1.306, 6.301, 7.477], [8.65, 1.273, 1.353], [2.972, 7.572, 2.449], [4.031, 10.231, 3.103], [1.331, 10.577, 4.207]], "Si": [[9.801, 6.127, 10.332], [10.701, 10.851, 4.579], [9.282, 8.325, 1.524], [7.953, 1.868, 8.208], [6.867, 10.07, 8.512], [4.085, 4.68, 8.45]], "Ta": [[0.92, 9.562, 0.055], [2.834, 6.93, 4.128], [1.778, 8.049, 8.222], [3.319, 0.145, 8.393], [4.993, 7.794, 9.136], [3.138, 10.733, 4.692], [7.905, 7.211, 7.861], [0.81, 4.622, 8.231], [6.916, 4.741, 10.037], [10.4, 2.79, 5.934], [0.09, 1.278, 9.528], [4.183, 9.044, 1.568], [7.193, 10.93, 0.822], [2.594, 3.178, 3.547], [5.016, 8.367, 5.901], [10.486, 2.158, 1.566]], "Ti": [[8.114, 1.289, 3.4], [8.354, 4.411, 3.529], [6.661, 3.966, 6.458], [10.465, 6.379, 5.541], [6.895, 7.295, 3.363]]}}, "run_times": ["melt and quench on the learned potential PET-MAD-S 1.6, 6 runs (98 to 102 atoms): 7,458 to 9,304 s each on 4 vCPUs (AMD EPYC).", "r²SCAN+rVV10 relaxation in VASP, 6 runs (98 to 102 atoms): 329 to 2,568 s each on 16 vCPUs (AMD EPYC, Intel Xeon).", "r²SCAN response to a field in VASP, 4 runs (99 to 101 atoms): 1,607 to 2,361 s each on 16 vCPUs (AMD EPYC).", "r²SCAN+rVV10 force constants in VASP, 4 runs (99 to 101 atoms): 674 to 778 s each on 16 vCPUs (AMD EPYC, Intel Xeon).", "r²SCAN+rVV10 elastic constants in VASP, 6 runs (98 to 102 atoms): 933 to 1,051 s each on 16 vCPUs (Intel Xeon).", "HSE06 levels in VASP, 4 runs (99 to 101 atoms): 206 to 267 s each on 16 vCPUs (AMD EPYC, Intel Xeon).", "r²SCAN optical spectrum in VASP, 4 runs (99 to 101 atoms): 534 to 780 s each on 16 vCPUs (AMD EPYC, Intel Xeon).", "r²SCAN response to a field in VASP (again, by damped steps, as the Born charges had missed their sum rule) (99 atoms): 1,825 s on 16 vCPUs (Intel Xeon)."]}